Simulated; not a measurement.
{"formula": "C16H13N3O2", "space_group": "P-1", "property": "relaxed structure and formation energy", "method": {"name": "r²SCAN+rVV10", "program": "dft", "known_error": "On molecular and organic crystals with hydrogen in our tests, none with a Hubbard U, it put 14 formation energies 0.1 eV per atom below their measured enthalpies, and made volumes 5% too small, on average. Its competing phases and elements may have used any of our builds. Put on one zero, their energies agreed within 0.13 meV per atom in nine of ten, but about one magnetic run in fifty ended in another state."}, "notes": ["The hull is built from a list of measured and predicted phases of these elements, in the same method. Most of those were relaxed by a learned potential and then loosely by DFT, which in a few left the potential's cell as it was.", "The formation energy leaves out zero-point energy, which matters with so much hydrogen.", "The cohesive energy is relative to free atoms, and not to free molecules.", "An organic compound can lie far above the hull and still keep, since its bonds change only over high barriers.", "The groups are judged by their atoms' distances, and leave out bonds to metals.", "A label such as C1 counts that element's sites, in the structure's order.", "The formation energy is relative to graphite, H₂ molecules, O₂ molecules and N₂ molecules.", "Our list of phases has no other structure of this formula, so none was compared."], "caution": "Some of these results are doubtful; see the notes after them.", "values": {"formation_energy_eV_per_atom": 0.003, "energy_above_hull_meV_per_atom": 323, "cohesive_energy_eV_per_atom": 5.11, "band_gap_eV": 1.84, "gap_is_direct": false, "least_direct_gap_eV": 1.87, "density_g_per_cm3": 1.45, "volume_Å3_per_atom": 9.41, "magnetic_order": "none", "covalent_groups_of_non_metals_per_formula_unit": {"C16H13N3O2": 1}, "dimensions_of_bonding": 0, "is_polar": false, "nearest_neighbours_Å": {"C–H": 1.08, "O–N": 1.23, "C–N": 1.28, "C–C": 1.39}, "neighbours": {"C1": "3 H (2 at 1.09 and 1 at 1.10 Å) and 1 C at 1.50 Å", "C2, C5, C7, C10, C11, C13, C15 and C16": "1 H at 1.08 to 1.09 Å and 2 C at 1.39 to 1.40 Å (C–C–C 118 to 121°)", "C3, C4 and C9": "1 N at 1.28 to 1.39 Å and 2 C at 1.40 to 1.50 Å", "C6 and C12": "3 C at 1.39 to 1.50 Å", "C8": "2 H at 1.09 and 1.10 Å (108° apart), 1 N at 1.45 Å and 1 C at 1.50 Å (N–C–C 109°)", "C14": "2 C at 1.39 Å and 1 N at 1.46 Å", "H1, H2, H3, H4, H5, H6, H7, H8, H9, H10, H11, H12 and H13": "1 C at 1.08 to 1.10 Å", "O1 and O2": "1 N at 1.23 Å", "N1": "2 C at 1.29 and 1.39 Å (125° apart)", "N2": "2 O at 1.23 Å (124° apart) and 1 C at 1.46 Å", "N3": "2 C at 1.28 and 1.45 Å (117° apart)"}, "lowest_mixture_of_other_formulas": [{"formula": "C", "share_of_atoms": 0.471}, {"formula": "NH3·H2O", "space_group": "Pbca", "share_of_atoms": 0.412, "formation_energy_eV_per_atom": -0.675}, {"formula": "NH3", "space_group": "P2_13", "share_of_atoms": 0.118, "formation_energy_eV_per_atom": -0.365, "structure_is_from": "the Materials Project"}], "energy_above_that_mixture_meV_per_atom": 323}, "structure": {"cell": {"a": 7.757, "b": 9.697, "c": 9.813, "alpha": 119.21, "beta": 94.82, "gamma": 91.56}, "sites": [["C", "2i", 0.0368, 0.2191, 0.2191], ["C", "2i", 0.0576, 0.8086, 0.2781], ["C", "2i", 0.0805, 0.7575, 0.896], ["C", "2i", 0.1021, 0.7296, 0.1241], ["C", "2i", 0.1249, 0.768, 0.3879], ["C", "2i", 0.2143, 0.6063, 0.0812], ["C", "2i", 0.234, 0.6449, 0.3446], ["C", "2i", 0.2536, 0.5189, 0.9143], ["C", "2i", 0.2656, 0.7315, 0.8663], ["C", "2i", 0.2794, 0.5656, 0.1921], ["C", "2i", 0.325, 0.9883, 0.8653], ["C", "2i", 0.3557, 0.8296, 0.8123], ["C", "2i", 0.4099, 0.075, 0.809], ["C", "2i", 0.4486, 0.1535, 0.3557], ["C", "2i", 0.4718, 0.7584, 0.7014], ["C", "2i", 0.4764, -0.0047, 0.3036], ["H", "2i", -0.0223, 0.9027, 0.8021], ["H", "2i", -0.0082, 0.7026, 0.6608], ["H", "2i", 0.0337, 0.1009, 0.6914], ["H", "2i", 0.0888, 0.83, 0.5064], ["H", "2i", 0.1707, 0.2459, 0.2088], ["H", "2i", 0.1333, 0.4688, 0.8341], ["H", "2i", 0.2347, 0.046, 0.9512], ["H", "2i", 0.281, 0.6082, 0.4282], ["H", "2i", 0.333, 0.4214, 0.8959], ["H", "2i", 0.3652, 0.4701, 0.1579], ["H", "2i", 0.386, 0.1981, 0.8527], ["H", "2i", 0.4118, 0.931, 0.3515], ["H", "2i", 0.4938, 0.6348, 0.6569], ["O", "2i", 0.2748, 0.1567, 0.5367], ["O", "2i", 0.314, 0.3729, 0.5257], ["N", "2i", 0.0159, 0.7638, 0.0153], ["N", "2i", 0.3377, 0.2333, 0.4813], ["N", "2i", 0.3499, 0.6262, 0.879]], "relaxed_in": "r²SCAN+rVV10", "before_relaxation": {"source": "a measured one from the Crystallography Open Database", "space_group": "P-1", "cell": {"a": 8.079, "b": 9.738, "c": 10.026, "alpha": 118.29, "beta": 93.01, "gamma": 90.18}, "sites": [["C", "2i", 0.0195, 0.2346, 0.2287], ["C", "2i", 0.0491, 0.8114, 0.2637], ["C", "2i", 0.0864, 0.746, 0.8887], ["C", "2i", 0.0983, 0.7274, 0.1161], ["C", "2i", 0.115, 0.7818, 0.3765], ["C", "2i", 0.2119, 0.6089, 0.0821], ["C", "2i", 0.2269, 0.6654, 0.3433], ["C", "2i", 0.2572, 0.5157, 0.9211], ["C", "2i", 0.2674, 0.7198, 0.8625], ["C", "2i", 0.275, 0.5798, 0.197], ["C", "2i", 0.3273, 0.9769, 0.8674], ["C", "2i", 0.3559, 0.8188, 0.8105], ["C", "2i", 0.4121, 0.0648, 0.8168], ["C", "2i", 0.4505, 0.1598, 0.3505], ["C", "2i", 0.4705, 0.7504, 0.7009], ["C", "2i", 0.4766, 0.0026, 0.2941], ["H", "2i", 0.0024, 0.8668, 0.7809], ["H", "2i", 0.0058, 0.6867, 0.6719], ["H", "2i", 0.0289, 0.1119, 0.7137], ["H", "2i", 0.0838, 0.8405, 0.4755], ["H", "2i", 0.1344, 0.2448, 0.2138], ["H", "2i", 0.1575, 0.4732, 0.855], ["H", "2i", 0.2502, 0.0239, 0.9404], ["H", "2i", 0.2701, 0.6445, 0.4194], ["H", "2i", 0.3248, 0.4294, 0.9108], ["H", "2i", 0.3508, 0.5014, 0.1752], ["H", "2i", 0.3938, 0.1711, 0.8583], ["H", "2i", 0.4209, 0.9441, 0.3299], ["H", "2i", 0.4936, 0.6454, 0.6627], ["O", "2i", 0.2826, 0.1605, 0.5295], ["O", "2i", 0.3067, 0.373, 0.5162], ["N", "2i", 0.0163, 0.7555, 0.0041], ["N", "2i", 0.3384, 0.2365, 0.4743], ["N", "2i", 0.3496, 0.6167, 0.8774]]}}, "measured": ["Measured at an unlisted temperature: a = 8.079 Å, b = 9.738 Å, c = 10.026 Å, α = 118.29°, β = 93.01° and γ = 90.18° (Nosood et al., The Journal of organic chemistry, 2018; COD 4033386). The relaxed volume is 7.7% smaller. In the measured cell, the relaxed fractional coordinates put every atom but H within 0.23 Å of its measured place, and every H within 0.42 Å. A measured place of H is often rough, above all where it was found with X-rays, which hardly see H and put it too near the atom that it is bonded to."], "notes_on_the_results": {"notes": ["DFT reaches this structure both by itself and after a learned potential has taken the relaxation's first steps. No distortion of lower symmetry was looked for, except any that an order of spins or orbitals brings, so the crystal may be unstable against one.", "Its volume ends 8% smaller than in the measured structure from which it began. The calculation leaves out thermal and zero-point expansion.", "The strongest bonds, judged by their lengths, form separate C₁₆H₁₃O₂N₃ groups, and the shortest contact between those is H–H at 2.05 Å. Between atoms other than H it is O–N at 3.10 Å.", "No moments survive from a start with parallel spins.", "The band gap is indirect, from the zone-boundary point k = (0.5, 0.5, −0.5) to the zone-boundary point k = (0, 0, 0.5). The least direct gap lies at a point near k = (0.22, 0.27, −0.51). Here k is in the reciprocal axes of the conventional cell.", "In our tests on crystals of molecules, so narrow a gap in r²SCAN+rVV10 was typically 25 to 40% narrower than HSE06's, which may itself be too narrow."]}, "run_times": {"relaxation_and_ground_state": ["The learned potential PET-MAD, first guess at the structure, which DFT may not use (68 atoms): 80 s on 4 vCPUs (AMD EPYC).", "r²SCAN+rVV10 single point, 2 runs (68 atoms, 18 k-points, spin-polarised): 12 to 35 s each on 16 vCPUs.", "r²SCAN+rVV10 relaxation, 5 runs (68 atoms): from 8 s (12 k-points, 2 steps) to 31 s (18 k-points, 16 steps) on 16 vCPUs (AMD EPYC), summing to 93 s.", "r²SCAN+rVV10 single point with band energies, 2 runs (68 atoms, 3×3×3 k-mesh): 21 s (bands at 60 k-points) and 25 s (bands at 106 k-points) on 16 vCPUs (AMD EPYC).", "Together these used 55 vCPU-minutes."]}}